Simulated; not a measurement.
{"property": "capture of carriers at a defect's level", "host": "α-quartz SiO₂", "formula": "SiO2", "space_group": "P3_221", "defect": "Mg on a site of Si next to an interstitial H", "symbol": "Mg_Si–H_i", "level": "(-2/-3)", "series": ["Capture at the levels of Mg_Si–H_i in α-quartz SiO₂", "Capture at the (-2/-3) level of Mg_Si in α-quartz SiO₂, alone and with a neighbouring defect", "Capture at the (-2/-3) level of H_i in α-quartz SiO₂, alone and with a neighbouring defect"], "method": "Every value is calculated by DFT, and not measured, in our plane-wave PAW DFT code. Each is under its method's name: the screened hybrid HSE06; DD-r²SCAN, which is r²SCAN with a share of 1/ε∞ = 0.417 of unscreened exact exchange; the middle-range hybrid HISS; or plain r²SCAN, whose gap is too narrow. The cell has 144 sites, on r²SCAN's lattice, with one mean-value k-point and smooth cutoffs centred on 510 eV (HSE06 and HISS) and 540 eV (DD-r²SCAN and r²SCAN). Each charge's start came from a search of many sites, shapes and spins in r²SCAN and HSE06, on an earlier build. HSE06 relaxed those starts. To find two states that a downhill path joins, one charge's structure is then given the other charge and relaxed. Each method relaxed both states at those spins, and followed each along the line through the minima, with closed shells kept unpolarised. Lower electronic states were searched for at both minima's structures, and not at the other points. The points take a looser SCF tolerance than the default, which moved a test's energy by under 0.2 meV. Where the carrier leaves its orbital on the defect, the difference of the two curves is extended as a straight line. Levels have Kumagai and Oba's correction (Phys. Rev. B 89, 195205), and count from that method's own band edges. The ions beyond the cell are added, as a second vibration that a point charge displaces, to the relaxation energies, Huang–Rhys factors, light, barriers and cross-sections. Cross-sections follow Alkauskas, Yan and Van de Walle (Phys. Rev. B 90, 075202), on each method's anharmonic curves. All take HSE06's electron–phonon coupling with the bands within 26 meV of the edge, uncorrected for the cell's charge, and a point charge's Sommerfeld factor at HSE06's harmonic mean mass. That analysis is by our own code. There is no spin–orbit coupling, dispersion term, vibrational entropy or narrowing of the gap by vibrations.", "lab_check": {"result": "This kind missed most of the marks that were set before it was compared with measurements. Only its levels passed. The figures are HSE06's, mostly for Si, Ge and GaN, and no gate oxide or silicon nitride was checked.", "levels": "Passed in HSE06 and DD-r²SCAN, and missed in the other two. 55 of 57 were found, and missed by 0.13 eV on average (10% of the gap), and by up to 0.67. DD-r²SCAN's missed by 0.13, HISS's by 0.18 and r²SCAN's by 0.28. Differences within a host missed by 0.14 eV, which is 90% of their mean size, though those over 0.2 eV had the right sign in 93% of pairs. The only three in oxides (Ga₂O₃ and ZnO) were all about 0.4 eV too shallow (34 to 71% of their depth). HSE06's gaps of GaN and AlN are 8% too narrow, and the other hybrids' 5 to 16% too wide. Oxides' gaps may be further off.", "relaxation_energies": "Missed. 20 were too large by 0.17 eV on average (53% of the measured mean), as an offset and not a factor, and the other hybrids' were larger still. In GaN about 0.07 eV of that comes from how the measured ones are defined. Changes within a host were good to 28%, and those over 0.1 eV had the right sign in 96% of pairs. Ten phonon energies were 37% too low, largely as they leave out the ions beyond the cell.", "light": "Missed. All 16 energies were too low, by 0.45 eV on average (17%; DD-r²SCAN's missed by 12% and HISS's by 11%) and by up to 1.3 in ZnO, though changes over 0.2 eV within a host all had the right sign. Ten widths in GaN were within 11% on average, but their order was unreliable.", "cross_sections": "Missed badly. 30 of 44 got a value. The 16 that release under three times their relaxation energy were off by a median factor of 10, and by up to 10⁵. The other 14 were off by a median factor of about 6,000, and by up to 10¹⁰ or more, nearly all too low, as were all 7 at attractive centres.", "barriers": "Missed. The cross-sections' own had a value for only 11, which missed by 0.02 eV on average, or as much as their size. Of the 16 classical barriers on the curves, 8 were under 0.1 eV, and the rest were 0.12 to 2.3 eV. So a high barrier or a small cross-section here doesn't show that the real capture is slow."}, "known_error": "A random sample, of 69 levels of 25 defects, was repeated in HSE06 in a cell about twice as large, at one k-point. In gaps over 2 eV the levels moved by 0.3% of the gap on average, the relaxation energies by 1.5% of their mean and the barriers by 5% of theirs. In narrower gaps those were 1.3%, 7% and 27%, the last mostly in a few cases. Cross-sections typically moved under twofold, but at worst by over 10⁵ (in Ge). By the later, fuller set of those repeats, about one in nine distances between the minima, and one in seven Huang–Rhys factors, moved by 10% or more. Searching 26 crossings in all coordinates changed their barriers by about 20% of their mean, and lowered 5 by over 0.1 eV. In a small cell, VASP's HSE06 repeated 172 sums of the two relaxation energies to 0.3% of their mean in the wider gaps, and to 0.5% in the narrower. In one more it ended in another electronic state, and was 55% higher. A barrier that rests on an extended curve is rough. Searching 61 defects again, with three times the random moves, found a lower state at 7 of their 183 stable charges (4%).", "definitions": "Q is the mass-weighted distance along the straight line from the higher charge's minimum (x = 0) to the lower's (x = 1). A charge's relaxation energy is its energy at the other's structure above its own minimum. Its phonon energy is from the cell's curvature along Q about that minimum, and its Huang–Rhys factor counts the phonons in its relaxation. A barrier on the curves is the least classical energy at which the two states meet, with the carrier at its band's edge. Tunnelling or a crossing off the line can make a real activation energy far lower, and a repulsive centre's field adds to it. Marcus's is (released − λ)²/4λ, for the mean relaxation energy λ, where the two are within twofold. A capture is inverted if it releases more than the final charge's relaxation energy. Light's energies are vertical ones, between the level and that band's edge. They're given where they lie in the gap and both charges keep the carrier on the defect, and don't show that it glows. A width is at half height, for a Gaussian. It takes one vibration along the line for all those in the cell, and so is narrower than they would give wherever soft and stiff ones both take part. A cross-section is for direct capture by many phonons alone, into one final structure, and is the coefficient over √(3kT/m), with the density-of-states mass. It leaves out capture through excited or hydrogen-like states, other vibrations, Auger capture and light, so a real one can be far larger. The carrier is taken to be in its band, though many oxides trap holes by themselves. A host's atom between the sites, with an empty site beside it, has sometimes just swung aside by about 1 Å, with its bonds whole. A small v is a vacancy.", "notes_with_values_in_HSE06_unless_they_name_another_method": ["Some of these results are doubtful; see the notes after them."], "band_gap_eV": {"HSE06": 7.82, "DD-r²SCAN": 10.58, "HISS": 8.97, "r²SCAN": 6.61}, "level_above_valence_band_eV": {"HSE06": 6.17, "DD-r²SCAN": 8.19, "HISS": 7.05, "r²SCAN": 5.4}, "distance_between_the_minima_u½Å": {"HSE06": 7.33, "DD-r²SCAN": 7.39, "HISS": 7.41, "r²SCAN": 7.29}, "longest_move_of_an_atom_Å": {"HSE06": 1.46, "DD-r²SCAN": 1.43, "HISS": 1.45, "r²SCAN": 1.45}, "part_of_each_relaxation_energy_from_ions_beyond_the_cell_eV": 0.33, "states": [{"charge": -2, "net_spin_μB": 1, "structure_in_HSE06": "One Mg lies on a 4-fold site of Si, with 4 O at 1.88 to 1.90 Å and 1 H at 2.44 Å. One H lies between the sites, with 6 O at 2.15 to 2.57 Å and 1 Mg at 2.44 Å. Those two atoms are 2.44 Å apart.", "relaxation_energy_eV": {"HSE06": 2.95, "DD-r²SCAN": 3.6, "HISS": 3.47, "r²SCAN": 2.64}, "phonon_energy_meV": {"HSE06": 33, "DD-r²SCAN": 34, "HISS": 34, "r²SCAN": 33}, "Huang_Rhys_factor": {"HSE06": 81.0, "DD-r²SCAN": 99.0, "HISS": 95.0, "r²SCAN": 73.0}}, {"charge": -3, "net_spin_μB": 0, "structure_in_HSE06": "One O lies between the sites, with 2 Si at 1.68 to 1.82 Å and 1 Mg at 2.09 Å. One Mg lies 0.33 Å from a 4-fold site of Si, with 4 O at 1.89 to 2.09 Å and 1 H at 2.06 Å. One H lies between the sites, with 1 Si at 1.54 Å. A 2-fold site of O is empty, 1.38 Å from the O, 1.44 Å from the Mg and 1.00 Å from the H.", "relaxation_energy_eV": {"HSE06": 3.17, "DD-r²SCAN": 3.24, "HISS": 3.29, "r²SCAN": 2.96}, "phonon_energy_meV": {"HSE06": 64, "DD-r²SCAN": 65, "HISS": 65, "r²SCAN": 62}, "Huang_Rhys_factor": {"HSE06": 47.0, "DD-r²SCAN": 47.0, "HISS": 49.0, "r²SCAN": 45.0}}], "electron_capture": {"reaction": "Mg_Si–H_i(-2) + e⁻ → Mg_Si–H_i(-3)", "centre": "repulsive", "energy_released_eV": {"HSE06": 1.65, "DD-r²SCAN": 2.39, "HISS": 1.92, "r²SCAN": 1.21}, "Marcus's_barrier_eV": {"HSE06": 0.16, "DD-r²SCAN": 0.08, "HISS": 0.16, "r²SCAN": 0.23}, "absorbed_light_that_frees_the_carrier_eV": {"HSE06": 4.61, "DD-r²SCAN": 6.0, "HISS": 5.39, "r²SCAN": 3.85}, "doubts_on_the_cross_section": "A point charge overstates the repulsion of so heavy or weakly screened a carrier.", "direct_multiphonon_cross_section_at_300_K_cm²": {"HSE06": "under 1e-24", "DD-r²SCAN": "under 1e-24", "HISS": "under 1e-24", "r²SCAN": "under 1e-24"}, "in_HSE06": {"coupling_eV_per_u½Å": 0.073, "coupling_taken_at": "Mg_Si–H_i(-3)", "Sommerfeld_factor_at_300_K": 1.3e-08}}, "hole_capture": {"reaction": "Mg_Si–H_i(-3) + h⁺ → Mg_Si–H_i(-2)", "centre": "attractive", "energy_released_eV": {"HSE06": 6.17, "DD-r²SCAN": 8.19, "HISS": 7.05, "r²SCAN": 5.4}, "barrier_rests_on_an_extended_curve_in": "DD-r²SCAN", "barrier_on_the_curves_eV": {"HSE06": "not found, as too few points count", "DD-r²SCAN": "over 2.5", "HISS": "not found, as too few points count", "r²SCAN": "not found, as too few points count"}, "Marcus's_barrier_eV": {"HSE06": 0.79, "DD-r²SCAN": 1.66, "HISS": 1.0, "r²SCAN": 0.6}, "emitted_light_eV": {"HSE06": 3.21, "DD-r²SCAN": 4.58, "HISS": 3.58, "r²SCAN": 2.75}, "its_width_at_0_K_eV": {"HSE06": 0.58, "DD-r²SCAN": 0.67, "HISS": 0.64, "r²SCAN": 0.54}, "doubts_on_the_cross_section": "An attractive centre often captures much faster through its hydrogen-like states.", "direct_multiphonon_cross_section_at_300_K_cm²": {"DD-r²SCAN": "under 1e-24"}, "in_HSE06": {"coupling_eV_per_u½Å": 0.0043, "coupling_taken_at": "Mg_Si–H_i(-2)", "Sommerfeld_factor_at_300_K": 190.0}}, "agreement_between_methods": {"the_level_lies": {"in the gap's upper half": "HSE06, DD-r²SCAN, HISS and r²SCAN"}, "the_electron's_capture_is": {"not inverted": "HSE06, DD-r²SCAN, HISS and r²SCAN"}, "the_hole's_capture_is": {"inverted": "HSE06, DD-r²SCAN, HISS and r²SCAN"}, "range_of_λ_among_the_hybrids_as_percent_of_its_mean": 11}, "atoms_in_HSE06": {"orbital_that_takes_the_carrier": "By Löwdin's projections at x = 0.5 and one k-point, which can make like atoms differ, it has 62% on H1 (mostly s), 11% on O4 (mostly p) and 6% on Si1 (mostly p), and 1% on the half of the atoms that is furthest from the defect.", "bonds_and_near_distances_that_change_most_Å_from_-2_to_-3": ["Si2–O4 3.361 → 1.815", "Si1–H1 2.732 → 1.537", "Si2–Si1 2.986 → 2.588", "Mg1–H1 2.440 → 2.059", "O4–Mg1 1.902 → 2.089", "Si2–O7 1.616 → 1.759"], "columns": "atom | place at x = 0, in Å from the defect's middle | move to x = 1, in Å | moments at x = 0 and 1, in μB | Bader charges likewise", "nearest_atoms": ["Mg1 | -0.99 0.60 0.37 | 0.11 -0.16 0.26 | 0.03 0.00 | 1.75 1.75", "H1 | 0.99 -0.60 -0.37 | -0.03 0.27 1.43 | 0.63 0.00 | 0.00 -0.74", "O1 | -2.08 2.02 0.97 | 0.14 -0.04 0.02 | 0.00 0.00 | -1.66 -1.66", "O2 | -2.06 -0.82 -0.23 | 0.05 -0.03 0.07 | 0.00 0.00 | -1.66 -1.65", "O3 | 0.07 1.20 -1.08 | 0.10 -0.09 0.21 | 0.06 0.00 | -1.64 -1.66", "O4 | 0.12 0.03 1.80 | -0.85 -0.43 0.73 | 0.04 0.00 | -1.65 -1.68", "O5 | 0.67 -2.55 1.11 | -0.05 -0.05 -0.09 | 0.03 0.00 | -1.68 -1.68", "Si1 | 0.65 -1.36 2.23 | -0.04 0.01 -0.07 | 0.02 0.00 | 3.32 3.25", "O6 | -0.25 -1.99 3.46 | 0.23 -0.36 -0.03 | 0.00 0.00 | -1.68 -1.65", "Si2 | -1.73 -1.70 4.01 | 0.27 0.13 -0.30 | 0.00 0.00 | 3.35 3.34", "O7 | -2.25 -3.06 4.70 | 0.17 0.14 -0.05 | 0.00 0.00 | -1.68 -1.66"]}, "curves_in_HSE06": {"columns": "x | Q in u½Å | the cell's energy in eV above its own minimum, of Mg_Si–H_i(-2) | of Mg_Si–H_i(-3). Brackets mark a point that the curve leaves out, as one charge's electrons are changing their state there or before it, and a dash one that wasn't obtained.", "points": ["-0.52 | -3.84 | 2.593 | 5.717", "-0.39 | -2.86 | 1.404 | 4.468", "-0.26 | -1.94 | 0.618 | 3.629", "-0.15 | -1.09 | 0.183 | 3.137", "0.00 | 0.00 | 0.000 | 2.840", "0.10 | 0.73 | 0.067 | 2.774", "0.20 | 1.47 | 0.240 | 2.739", "0.30 | 2.20 | 0.471 | 2.660", "0.40 | 2.93 | 0.721 | 2.477", "0.50 | 3.67 | 0.967 | 2.157", "0.60 | 4.40 | 1.206 | 1.707", "0.70 | 5.13 | 1.454 | 1.171", "0.80 | 5.86 | 1.746 | 0.629", "0.90 | 6.60 | 2.124 | 0.189", "1.00 | 7.33 | 2.622 | 0.000", "1.09 | 7.99 | (3.134) | 0.221", "1.14 | 8.39 | – | 0.635", "1.21 | 8.83 | – | 1.445", "1.26 | 9.25 | – | 2.656"]}, "host_crystal": {"primitive_cell_Å": ["4.9192 0.0000 0.0000", "-2.4596 4.2602 0.0000", "0.0000 0.0000 5.4160"], "supercell_matrix": [[-2, 1, 0], [-2, -3, 0], [2, 1, 2]], "nearest_image_Å": 13, "means_over_directions_in_r²SCAN": {"optical_permittivity": 2.4, "static_permittivity": 4.5, "mean_longitudinal_optical_phonon_meV": 124}, "masses_of_one_band_and_valley_in_HSE06": {"electron": {"density_of_states": 0.49, "harmonic_mean": 0.49}, "hole": {"density_of_states": 4.2, "harmonic_mean": 3.0}}}, "notes_on_the_results": {"notes_with_values_in_HSE06_unless_they_name_another_method": ["Mg_Si–H_i(-2) is never the lowest charge (a negative U), by at least 1.38 eV: -1 and -3 are equal at 7.55 eV from the valence band's edge.", "In the search for starts this pair at -3 lay above its separated parts at every Fermi level, so there it isn't bound, and would last only while they can't move.", "In HSE06, DD-r²SCAN, HISS and r²SCAN the charge correction of Mg_Si–H_i(-3) is large or fits poorly, so the level is less sure.", "In HSE06, DD-r²SCAN, HISS and r²SCAN an atom moves by over 0.6 Å, so one straight vibration describes the change only roughly.", "A level that involves a strongly relaxed state can depend on the cell. "]}, "run_times": ["HSE06 relaxation and search for lower electronic states in our DFT code, 3 runs (145 atoms): 21 to 28 s each on one H200.", "HSE06 in our DFT code: both charges' relaxations, the points of both curves, and the searches for lower electronic states (145 atoms): 151 s on one H200.", "HSE06 relaxation of the perfect supercell, and band edges in the primitive cell, in our DFT code (144 atoms): 15 s on one H200.", "HSE06 electron–phonon couplings with the band edges in our DFT code (145 atoms): 141 s on one H200.", "DD-r²SCAN in our DFT code: both charges' relaxations, the points of both curves, and the searches for lower electronic states (145 atoms): 215 s on one H200.", "DD-r²SCAN relaxation of the perfect supercell, and band edges in the primitive cell, in our DFT code (144 atoms): 14 s on one H200.", "HISS in our DFT code: both charges' relaxations, the points of both curves, and the searches for lower electronic states (145 atoms): 262 s on one H200.", "HISS relaxation of the perfect supercell, and band edges in the primitive cell, in our DFT code (144 atoms): 24 s on one H200.", "r²SCAN in our DFT code: both charges' relaxations, the points of both curves, and the searches for lower electronic states (145 atoms): 353 s on 32 vCPUs (AMD EPYC).", "r²SCAN relaxation of the perfect supercell, and band edges in the primitive cell, in our DFT code (144 atoms): 10 s on 32 vCPUs (AMD EPYC)."]}